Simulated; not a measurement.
{"series": "Guests making the same hops into vacancies of amorphous TaC, in which only the guest changes", "guest": "Cu", "host": "amorphous TaC", "what": "One Cu atom on a site of Ta, hopping into a vacancy of that site's element beside it. A real glass needn't diffuse by vacancies, which can close up, above all when it's warm.", "method": "Plane-wave PAW DFT in our DFT code, in neutral cells at the host's own lattice, with a Gaussian smearing of 0.1 eV and no vibrational terms. r²SCAN relaxed the atoms to about 0.025 eV/Å, and ran climbing-image elastic bands to 0.06, at the one k-point (¼, ¼, ¼) and without the program's default test that a top has only one unstable direction. Its energies are single points with a search for lower electronic states, on a shifted 2×2×2 mesh, with a smooth cutoff centred on 510 eV, and are extrapolated to no smearing. PBEsol and RPBE have the same structures, scaled to the host's volume in that functional, with no relaxation or search of their own, so a very low barrier can come out negative. They start from r²SCAN's state, or for a foreign guest from V to Ni afresh, with a moment on it.", "search": "The learned potential PET-MAD-S 1.6 tried 24 random vacancies, each with up to three of its nearest like atoms. 20 stayed open at both ends of a hop with a barrier, and each took its easiest such hop. r²SCAN ran 12 of them for the host's own atom, and these are among those that it confirmed. So they aren't a fair sample of all its sites, and probably favour that atom over a guest. A guest starts from that atom's band. The potential also relaxed three bowed paths for it, and r²SCAN ran the lowest that went another way, if that was about as low. Other neighbours' hops, and the vacancy's way back round the guest, weren't tried.", "definitions": "The substitution energy is that of exchanging a host atom for the guest, with both elements as reservoirs. It and the binding count from any lower state to which the host relaxed once its atom was put back (host_settled_by_eV). A vacancy's formation energy is against its own element too. The binding is positive where the guest makes the vacancy cheaper to form. The barrier is the path's top over its start. The activation over the host's own atom is the guest's barrier, less that atom's on the same hop and less the binding. An element's reference is its crystal, relaxed in each functional: face-centred cubic Cu; body-centred cubic Ta. A rate is (kT/h) exp(−barrier/kT), with that prefactor assumed, for a guest that is already at the start. It ignores the hop back, and so is no rate of diffusion. Neighbours lie within 0.45 Å of the sum of the two covalent radii. Charges and volumes are Bader's, and are null where the program warned of unstable basins at or beside the guest, and for Be, whose charges proved erratic. Moments are Hirshfeld's, and in a host that is otherwise no magnet a small one on the cell alone may be an artefact. atoms_near lists those within 3.6 Å of the guest, by their x, y and z from it in Å. band is at the one k-point, and gives each image's distance of the guest from its start in Å, and its energy in eV. Of the other bands, an unfinished one was usually stopped as too high, so its top is no saddle, and one to no well ends under 0.05 eV below its top. band's_warnings are the program's own codes. estimated_change_at_a_relaxed_volume_eV comes from the pressures and the bulk modulus, and isn't included in any value.", "lab_check": "This sort of host hasn't been checked. In metallic glasses, changes between guests in the main method's mean activation over the host's own atom missed those in measured activation energies of diffusion by 105% of their size.", "known_errors": "Sites differ, and one guest's barriers in one host scatter by a median 60% of their mean. A missed path leaves a barrier too high. Twice as many bowed paths from another seed moved 48 barriers by a mean of 0.000 eV (0.0% of their mean size). Going from the one k-point to the mesh moved 1309 barriers of voids and vacancies by a mean of 0.05 eV (5% of their mean size), and a 3×3×3 mesh then moved 16 voids' barriers by a mean of 0.02 eV (1% of their mean size). VASP's r²SCAN, on the same structures, differed from 23 barriers by a mean of 0.005 eV (0.5% of their mean size). The test of a top's order left 13 voids' barriers unchanged, 12 of them in metallic glasses. Three more, in trial cells of nitrides, gave no comparison, as the repeat found a lower start. No larger cell was tried.", "the_host": {"cells": "3 periodic cells with no surface, chosen from four or five for a low energy and no strong Bragg peak, though so small a cell can be partly ordered or demixed. Learned potentials quenched them from the melt (NEP89, under 1 GPa, at about 800 K/ps; PET-MAD-S 1.6 at about 400 K/ps). The learned PET-MAD-S 1.6 annealed each briefly and kept whichever of 440 or more local disturbances, swaps of unlike atoms among them, lowered it, and r²SCAN relaxed it to about zero stress. Such a glass can still settle further, and a deposited film can be more porous, less pure or crystalline.", "atoms_in_a_cell": {"C": 56, "Ta": 56}, "in_r²SCAN_without_spin": {"density_g_cm3": 13.17, "one_cell's_rough_bulk_modulus_GPa": 240, "states_at_the_Fermi_level_per_eV_and_atom": 0.29, "mean_Bader_charges_e": {"C": -1.66, "Ta": 1.66}}}, "over_the_hops": {"on_Ta_sites": {"substitution_energy_eV": {"count": 4, "mean": {"r²SCAN": 2.73, "PBEsol": 2.84, "RPBE": 2.56}, "r²SCAN's_range": [2.4, 3.48], "r²SCAN's_standard_error": 0.25, "methods'_agreement_beyond_0.05_eV": {"on_each_member's_sign": {"agree": 4, "disagree": 0}, "on_each_pair's_order": {"agree": 5, "disagree": 0, "too_close_to_tell": 1}}}, "binding_to_the_vacancy_eV": null, "barrier_eV": {"count": 1, "mean": {"r²SCAN": 1.05, "PBEsol": 1.14, "RPBE": 1.02}, "methods'_agreement_beyond_0.05_eV": {"on_each_member's_sign": {"agree": 1, "disagree": 0}}}, "activation_over_the_host's_own_atom_eV": null}}, "hops": [{"hop": 1, "cell": 1, "between_sites_of": "Ta", "no_barrier": "The guest hardly rests at its start, as its path rises by under 0.05 eV, on the band or in the single points.", "no_binding": "The guest's places with and without the vacancy are 1.5 Å apart, so the difference between two sites might count as binding.", "doubts": ["At the start, the guest lies over 1 Å from its place in the hop of the host's own atom."], "substitution_energy_eV": {"r²SCAN": 2.51, "PBEsol": 2.71, "RPBE": 2.39}, "barrier_of_the_host's_own_atom_eV": {"r²SCAN": 0.95, "PBEsol": 1.05, "RPBE": 0.99}, "in_r²SCAN": {"with_no_vacancy": {"distance_from_the_site_Å": 0.5, "neighbours": {"C": {"count": 3, "shortest_Å": 2.02, "mean_Å": 2.12}, "Ta": {"count": 8, "shortest_Å": 2.78, "mean_Å": 2.97}}, "charge_e": 0.26, "volume_Å³": 12.8, "moment_μB": 0.0}, "at_the_start": {"neighbours": {"C": {"count": 3, "shortest_Å": 2.06, "mean_Å": 2.11}, "Ta": {"count": 5, "shortest_Å": 2.97, "mean_Å": 3.07}}, "charge_e": 0.5, "volume_Å³": 13.5, "moment_μB": 0.0, "atoms_near": "C -0.55 -0.25 1.97; C -0.93 -1.56 -1.01; C 1.44 1.58 -0.48; C -1.93 1.25 -1.32; Ta -0.31 2.59 -1.44; Ta -1.06 -0.21 -2.77; Ta 2.01 0.56 -2.30; Ta 0.86 2.73 1.21; Ta 0.61 -2.53 -1.79; C -2.87 0.28 -1.56; C 2.23 -1.39 2.26; C -1.30 2.74 1.76; C -1.13 3.34 0.48; Ta -0.58 1.38 3.24; C 0.88 -1.10 -3.29"}}}, {"hop": 2, "cell": 2, "between_sites_of": "Ta", "no_binding": "The guest's places with and without the vacancy are 2.4 Å apart, so the difference between two sites would count as binding.", "doubts": ["At the start, the guest lies over 1 Å from its place in the hop of the host's own atom."], "barrier_eV": {"r²SCAN": 1.05, "PBEsol": 1.14, "RPBE": 1.02}, "end_over_start_eV": {"r²SCAN": 0.4, "PBEsol": 0.73, "RPBE": 0.36}, "substitution_energy_eV": {"r²SCAN": 2.4, "PBEsol": 2.53, "RPBE": 2.33}, "barrier_of_the_host's_own_atom_eV": {"r²SCAN": 1.48, "PBEsol": 1.48, "RPBE": 1.42}, "vacancy's_formation_energy_with_no_guest_eV": {"r²SCAN": 2.58, "PBEsol": 2.63, "RPBE": 2.32}, "log10_of_the_hop's_rate_per_s": {"100 °C": {"r²SCAN": -1.3, "PBEsol": -2.6, "RPBE": -0.9, "spread": 1.7}, "400 °C": {"r²SCAN": 5.3, "PBEsol": 4.6, "RPBE": 5.5, "spread": 0.9}}, "in_r²SCAN": {"with_no_vacancy": {"distance_from_the_site_Å": 0.3, "neighbours": {"C": {"count": 4, "shortest_Å": 2.1, "mean_Å": 2.17}, "Ta": {"count": 7, "shortest_Å": 2.75, "mean_Å": 2.93}}, "charge_e": 0.42, "volume_Å³": 11.1, "moment_μB": 0.0}, "at_the_start": {"neighbours": {"C": {"count": 4, "shortest_Å": 1.99, "mean_Å": 2.1}, "Ta": {"count": 6, "shortest_Å": 2.65, "mean_Å": 2.87}}, "charge_e": 0.43, "volume_Å³": 11.3, "moment_μB": 0.0, "atoms_near": "C -1.40 -1.42 0.02; C 0.29 1.51 -1.31; C 1.58 -1.10 0.79; C 0.14 1.45 1.76; Ta 0.34 -2.63 0.16; Ta 1.83 1.98 0.13; Ta -1.10 2.51 0.04; Ta -2.83 0.03 0.18; C 0.05 0.51 2.80; Ta -1.29 0.98 -2.62; Ta -1.59 -1.82 -2.10; C 0.45 -2.69 -1.91; C 3.37 0.74 -0.47"}, "at_the_top": {"neighbours": {"C": {"count": 4, "shortest_Å": 1.97, "mean_Å": 2.02}, "Ta": {"count": 6, "shortest_Å": 2.7, "mean_Å": 2.91}}, "charge_e": 0.49, "volume_Å³": 10.9, "moment_μB": 0.0, "atoms_near": "C 1.67 -1.03 -0.10; C 0.03 0.34 1.94; C -1.27 -1.29 -0.92; C 0.46 1.94 0.66; Ta 0.44 -2.53 -0.81; Ta -2.69 0.14 -0.78; Ta -1.63 1.54 1.73; C 0.34 1.61 -2.34; Ta 1.90 1.93 -0.99; Ta -0.93 2.65 -0.91; Ta 2.27 -1.51 1.85"}, "moving_most_across_the_top": "C, 2.0 Å from the guest", "at_the_end": {"neighbours": {"C": {"count": 3, "shortest_Å": 1.95, "mean_Å": 2.03}, "Ta": {"count": 7, "shortest_Å": 2.74, "mean_Å": 3.06}}, "charge_e": 0.42, "volume_Å³": 13.0, "moment_μB": 0.0}, "jump_Å": 1.45, "neighbours_left_behind": 4, "other_atoms_that_moved_over_1_Å": ["C 1.6", "C 1.3"], "band": [[0.0, 0.0], [0.3, 0.09], [0.9, 0.12], [1.0, 1.06], [1.1, 0.77], [1.4, 0.53], [1.5, 0.39], [1.2, 0.46], [1.4, 0.38]], "other_bands'_tops_eV": ["1.06"], "moved_with_spin": false, "rise_in_the_cell's_pressure_from_start_to_top_GPa": 0.76, "estimated_change_at_a_relaxed_volume_eV": {"barrier": 0.04}}, "notes_on_the_results": {"doubts": ["At the end, a host atom lies over 1 Å from its place in the hop of the host's own atom."]}}, {"hop": 3, "cell": 2, "between_sites_of": "Ta", "no_barrier": "The guest hardly rests at its start, as its path rises by under 0.05 eV, on the band or in the single points.", "no_binding": "The guest's places with and without the vacancy are 1.4 Å apart, so the difference between two sites might count as binding.", "doubts": ["At the start, the guest lies over 1 Å from its place in the hop of the host's own atom."], "substitution_energy_eV": {"r²SCAN": 3.48, "PBEsol": 3.26}, "barrier_of_the_host's_own_atom_eV": {"r²SCAN": 1.49, "PBEsol": 1.47, "RPBE": 1.4}, "vacancy's_formation_energy_with_no_guest_eV": {"PBEsol": 3.8, "RPBE": 3.34}, "in_r²SCAN": {"with_no_vacancy": {"distance_from_the_site_Å": 0.3, "neighbours": {"C": {"count": 4, "shortest_Å": 2.1, "mean_Å": 2.23}, "Ta": {"count": 8, "shortest_Å": 2.74, "mean_Å": 3.03}}, "charge_e": 0.38, "volume_Å³": 11.5, "moment_μB": 0.0}, "at_the_start": {"neighbours": {"C": {"count": 3, "shortest_Å": 1.97, "mean_Å": 2.07}, "Ta": {"count": 5, "shortest_Å": 2.7, "mean_Å": 2.98}}, "charge_e": 0.54, "volume_Å³": 13.2, "moment_μB": 0.0, "atoms_near": "C 1.01 -1.21 1.18; C -1.00 1.62 -0.76; C -1.29 -1.65 -0.67; Ta -2.49 0.07 -1.03; Ta 0.41 -2.76 0.08; Ta 0.56 2.95 -0.48; C -1.79 -0.85 2.32; C 2.38 1.89 -0.42; Ta -0.47 -1.72 -2.56; C 0.94 -0.18 -3.02; Ta -0.60 1.28 -2.93; C 1.29 -2.59 -1.83; C -1.90 1.96 2.10; Ta -2.37 -2.41 1.06; Ta 2.33 1.23 -2.37"}}}, {"hop": 4, "cell": 3, "between_sites_of": "Ta", "no_barrier": "From both sites the guest relaxed to within 1 Å of one place, so it makes no hop between them.", "no_binding": "The guest's places with and without the vacancy are 1.5 Å apart, so the difference between two sites might count as binding.", "doubts": ["At the start, the guest lies over 1 Å from its place in the hop of the host's own atom."], "substitution_energy_eV": {"r²SCAN": 2.51, "PBEsol": 2.85, "RPBE": 2.38}, "barrier_of_the_host's_own_atom_eV": {"r²SCAN": 1.77, "PBEsol": 1.96, "RPBE": 1.72}, "vacancy's_formation_energy_with_no_guest_eV": {"r²SCAN": 3.44, "PBEsol": 4.07, "RPBE": 3.24}, "in_r²SCAN": {"with_no_vacancy": {"distance_from_the_site_Å": 0.6, "neighbours": {"C": {"count": 2, "shortest_Å": 2.03, "mean_Å": 2.05}, "Ta": {"count": 9, "shortest_Å": 2.64, "mean_Å": 3.12}}, "charge_e": 0.12, "volume_Å³": 14.1, "moment_μB": 0.0}, "at_the_start": {"neighbours": {"C": {"count": 2, "shortest_Å": 1.93, "mean_Å": 1.98}, "Ta": {"count": 6, "shortest_Å": 2.88, "mean_Å": 3.05}}, "charge_e": 0.33, "volume_Å³": 15.2, "moment_μB": 0.0, "atoms_near": "C -1.42 0.89 0.96; C 0.72 -0.45 -1.85; C 0.50 -2.63 0.51; Ta 1.87 -1.98 -0.93; Ta 1.54 -1.35 2.05; Ta -0.59 0.83 -2.81; Ta -1.20 -0.12 2.74; Ta -2.34 1.96 -0.62; C -2.59 0.47 -2.05; Ta 2.46 0.79 -2.27; C 1.47 2.56 -1.78"}}}], "run_times": ["r²SCAN relaxations and elastic bands in our DFT code, for a hop into a vacancy, 8 runs (111 atoms): 25 to 70 s each on one H200.", "searches for lower electronic states, and single points in r²SCAN, PBEsol and RPBE, in our DFT code, 14 runs (111 to 112 atoms): 33 to 118 s each on one H200.", "a search for paths on the learned potential PET-MAD-S 1.6, 4 runs (111 atoms): 46 to 601 s each on 4 vCPUs (AMD EPYC).", "r²SCAN relaxations in our DFT code, of a guest on the host's site, 4 runs (112 atoms): 150 to 363 s each on 8 vCPUs (AMD EPYC).", "r²SCAN relaxation of an element's crystal in our DFT code, 2 runs (1 atoms): 9 to 11 s each on 8 vCPUs (AMD EPYC).", "PBEsol relaxation of an element's crystal in our DFT code, 2 runs (1 atoms): 7 to 8 s each on 8 vCPUs (AMD EPYC).", "RPBE relaxation of an element's crystal in our DFT code, 2 runs (1 atoms): 8 to 9 s each on 8 vCPUs (AMD EPYC).", "searches for lower electronic states, and single points in r²SCAN, PBEsol and RPBE, in our DFT code (112 atoms): 33 s on one H100."]}